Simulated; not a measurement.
{"formula": "Na2RuO3", "space_group": "C2/c", "property": "surface energy and band edges", "of": {"face": "(1 1 1)", "termination": "O, with O at 0.32 Å beneath it as cut"}, "method": {"name": "r²SCAN on a slab", "program": "dft", "known_error": "Magnets with a gap are untested, and on ten faces of other crystals ionisation energies were on average 0.8 eV too low in r²SCAN and 0.4 eV off in HSE06, and up to 1.7 and 1.1 too low."}, "notes": ["The slab was started in the crystal's magnetic order, and no other was tried at the face.", "The band edges are the crystal's own, and leave out the face's states in the gap.", "The moments are sizes, for each element's outermost atoms, however deep those lie. Each is within a sphere whose radius is about 0.4 of its atom's shortest bond, so a change in that bond at the face changes the value by that alone.", "The cut isn't flat, but goes round some atoms.", "The cut breaks 24.1 Na–O (2.25 to 2.49 Å) and 6.0 Ru–O (2.09 to 2.10 Å) bonds per nm², for the two new faces together.", "The slab's atoms weren't shaken in DFT, so any distortion that orders the orbitals at the face may have been missed. In our tests with a U on six faces whose ions have a choice of orbitals, shaking lowered two surface energies, by 12 and 23%.", "The slab is bare and stoichiometric. A learned potential (PET-OMat) chose its cut and starting positions, from which r²SCAN relaxed it, with its middle held. A reconstruction may have been missed.", "The remaining notes are on the crystal's structure and ground state.", "r²SCAN can choose the wrong magnetic order, or give one to a crystal that really has none."], "caution": "Some of these results are doubtful; see the notes after them.", "values": {"surface_energy_J_per_m2": 1.16, "ionisation_energy_eV": 3.41, "electron_affinity_eV": 2.72, "gap_at_face_eV": 0.18, "filled_surface_states_above_valence_top_eV": 0.24, "empty_surface_states_below_conduction_bottom_eV": 0.26, "tensile_surface_stress_averaged_over_directions_N_per_m": 0.2, "outer_atoms_move_out_from_slab_middle_A": {"O": -0.02}, "moment_within_spheres_of_topmost_atoms_μB": {"Ru": 0.89}, "their_moment_within_spheres_in_the_crystal_μB": {"Ru": 1.11}}, "structure": {"cell": {"a": 5.424, "b": 9.311, "c": 10.711, "beta": 99.79}, "sites": [["Na", "4c", 0.25, 0.25, 0], ["Na", "4e", 0, 0.5854, 0.25], ["Na", "8f", 0.2386, 0.4201, 0.5012], ["Ru", "4e", 0, 0.2525, 0.25], ["Ru", "4e", 0, 0.9173, 0.25], ["O", "8f", 0.0979, 0.0852, 0.1473], ["O", "8f", 0.1438, 0.4004, 0.146], ["O", "8f", 0.1446, 0.2295, 0.6466]], "relaxed_in": "r²SCAN", "starting_structure": "a measured one from the Crystallography Open Database", "slab": {"atoms": 240, "thickness_A": 20.1, "surface_cell": {"a": 10.85, "b": 12.36, "gamma": 82.1}}}, "ground_state": {"method": "r²SCAN", "program": "dft", "energy_above_hull_meV_per_atom": 0, "magnetic_order": "antiferromagnetic"}, "notes_on_the_results": {"notes": ["Those differ slightly, which adds to the error of any difference between the runs, and can by itself fail a check.", "HSE06 wasn't run on this slab, and so gives no band edges, but it gives the crystal a gap of 2.14 eV.", "Another cut of this face gives 1.15 J/m².", "The remaining notes are on the crystal's structure and ground state.", "In its magnetic order, a distortion strains the crystal by up to 0.8% and shifts atoms by up to 0.05 Å, which is averaged out in the structure that is given.", "Without a U, the gap in r²SCAN of a compound with moments on an open d shell can be several times too narrow.", "The ground state leaves out spin–orbit coupling, which is strong on Ru, and can change or remove the moments, and with them the order and any gap."]}, "run_times": {"this_property": ["The learned potential PET-OMat, first guess at the structure, which DFT may not use (48 atoms): 12 s on 4 vCPUs (Intel Xeon).", "The learned potential PET-OMat, screening and relaxations of candidate slabs, 6 runs: from 7 s (at most 96 atoms) to 8.2 min (at most 200 atoms, 8 faces) on 16 vCPUs, summing to 18 min.", "r²SCAN relaxation in a fixed cell, 7 runs (spin-polarised, cell with vacuum): from 4.4 min (48 atoms, 28 k-points, 3 steps) to 15 min (144 atoms, 6 k-points, 20 steps) on 16 vCPUs, summing to 72 min.", "r²SCAN relaxation in a fixed cell (240 atoms, 9 k-points, spin-polarised, cell with vacuum, 7 steps): 14 min on 32 vCPUs (AMD EPYC).", "r²SCAN single point, 11 runs (spin-polarised): from 64 s (48 atoms, 72 k-points) to 24 min (240 atoms, 9 k-points, cell with vacuum) on 16 vCPUs, summing to 81 min.", "r²SCAN single point with band energies, 6 runs (spin-polarised): from 18 s (48 atoms, 16 k-points, bands at 1 k-point) to 55 min (240 atoms, 9 k-points, bands at 14 k-points, cell with vacuum) on 16 vCPUs, summing to 1.7 h.", "r²SCAN relaxation in a fixed cell, 3 runs (spin-polarised, cell with vacuum): from 12 min (48 atoms, 15 k-points, 6 steps) to 7.0 h (144 atoms, 9 k-points, 9 steps) on 16 vCPUs (AMD EPYC), summing to 9.7 h.", "r²SCAN single point, 2 runs (48 atoms, spin-polarised, cell with vacuum): 2.6 min (12 k-points) and 19 min (66 k-points) on 16 vCPUs (AMD EPYC).", "r²SCAN single point (96 atoms, 66 k-points, spin-polarised, cell with vacuum): 83 min on 32 vCPUs (AMD EPYC).", "HSE06 single point with band energies (48 atoms, 16 k-points, bands at 2 k-points, spin-polarised): 1.8 min on 32 vCPUs (AMD EPYC).", "HSE06 single point (48 atoms, 12 k-points, spin-polarised, cell with vacuum): 83 min on 16 vCPUs (AMD EPYC).", "Together these used 308 vCPU-hours.", "These runs were for 5 cuts of its faces together."]}}